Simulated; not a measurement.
{"formula": "NaYS2", "space_group": "R-3m", "property": "Seebeck coefficient against doping and temperature", "of": {"carriers": "holes"}, "method": {"name": "Boltzmann equation at a constant relaxation time, on HSE06's bands with spin–orbit coupling, as our own script fitted them to its levels and r²SCAN's", "program": "The DFT code and BoltzTraP2 26.3.1", "known_error": "In our only tests with gaps over 1 eV in r²SCAN, on three oxides and TiCoSb, whose gaps reach 2.2 eV, it fell short of all 14 measured coefficients, typically by a third."}, "notes": ["BoltzTraP2 interpolated the bands from 259 k-points that symmetry leaves distinct, and misses further points near the edges by about 1 meV.", "Each mass is that of one parabolic band with as many holes and the same conductivity or Seebeck coefficient.", "The values without an axis are for grains of all orientations side by side.", "While one sign of carrier conducts, the coefficient depends on how the relaxation time changes with energy, and not on its length. The second set of values has scattering in proportion to the density of states, which in doped crystals missed measurements by more, nearly always falling short, and sometimes had the wrong sign.", "Doping only moves the Fermi level in the static crystal's bands, which is crude at 10²¹ per cm³. Phonon drag and polarons are left out, and whether the crystal can be so doped or so heated isn't calculated.", "The remaining notes are on the crystal's structure and ground state.", "The gap in r²SCAN is typically 20 to 30% too narrow, by our tests."], "caution": "Some of these results are doubtful; see the notes after them.", "structure": {"cell": {"a": 3.976, "c": 19.862}, "sites": [["Na", "3a", 0, 0, 0], ["Y", "3b", 0, 0, 0.5], ["S", "6c", 0, 0, 0.2428]], "relaxed_in": "r²SCAN", "starting_structure": "a measured one from the Crystallography Open Database"}, "values": {"net_doping_per_cm3": [1e+18, 1e+19, 1e+20, 1e+21], "seebeck_coefficient_microvolt_per_K": {"300 K": [551, 359, 202, 92], "600 K": [706, 509, 318, 150], "900 K": [768, 570, 374, 188]}, "seebeck_coefficient_with_scattering_by_density_of_states_microvolt_per_K": {"300 K": [429, 236, 79, 62], "600 K": [581, 385, 204, 103], "900 K": [672, 474, 284, 134]}, "seebeck_coefficient_by_axis_microvolt_per_K": {"a": {"300 K": [536, 344, 187, 96], "600 K": [700, 503, 314, 154], "900 K": [770, 572, 376, 193]}, "c": {"300 K": [635, 440, 261, 82], "600 K": [726, 528, 330, 138], "900 K": [763, 565, 366, 170]}}, "conductivity_over_relaxation_time_1e18_per_ohm_m_s": {"300 K": [0.025, 0.24, 2.1, 18], "600 K": [0.02, 0.2, 1.9, 18], "900 K": [0.019, 0.19, 1.8, 18]}, "conductivity_over_relaxation_time_by_axis_1e18_per_ohm_m_s": {"a": {"300 K": [0.032, 0.31, 2.6, 20], "600 K": [0.023, 0.23, 2.2, 21], "900 K": [0.021, 0.21, 2.1, 20]}, "c": {"300 K": [0.011, 0.11, 1.3, 15], "600 K": [0.014, 0.14, 1.4, 14], "900 K": [0.013, 0.13, 1.3, 13]}}, "fermi_level_below_the_valence_band_top_eV": {"300 K": [-0.09, -0.03, 0.04, 0.16], "600 K": [-0.27, -0.15, -0.02, 0.14], "900 K": [-0.47, -0.29, -0.11, 0.11]}, "conductivity_mass_in_electron_masses": {"300 K": [1.1, 1.2, 1.3, 1.6], "600 K": [1.4, 1.4, 1.5, 1.5], "900 K": [1.5, 1.5, 1.5, 1.6]}, "seebeck_mass_in_electron_masses": {"300 K": [1.6, 1.6, 2.1, 3.3], "600 K": [2.6, 2.6, 2.7, 3.1], "900 K": [2.8, 2.8, 2.8, 2.9]}, "highest_power_factor_over_relaxation_time_1e10_W_per_m_K2_s": {"300 K": 15, "600 K": 41, "900 K": 63}, "doping_at_that_power_factor_per_cm3": {"300 K": 1e+21, "600 K": 1e+21, "900 K": 1e+21}, "seebeck_coefficient_at_that_power_factor_microvolt_per_K": {"300 K": 94, "600 K": 150, "900 K": 188}, "with_a_coefficient_of_at_least_100_microvolt_per_K": {"highest_power_factor_over_relaxation_time_1e10_W_per_m_K2_s": {"300 K": 15}, "doping_at_that_power_factor_per_cm3": {"300 K": 8e+20}, "seebeck_coefficient_at_that_power_factor_microvolt_per_K": {"300 K": 101}}, "gap_of_these_bands_eV": 3.23}, "ground_state": {"method": "r²SCAN", "program": "dft", "energy_above_hull_meV_per_atom": 0, "magnetic_order": "none"}, "notes_on_the_results": {"notes": ["The bands are r²SCAN's, corrected by a fit to HSE06's own levels at 58 k-points. Near the edges the fit misses a point that is left out of it by about 1 meV, on average.", "The bands have a gap of 3.23 eV, against a gap of 2.67 eV in r²SCAN with spin–orbit coupling.", "Within 0.3 eV of their top, the valence bands have maxima at Γ (one valley), at Γ (one valley, 0.06 eV lower) and at Γ (one valley, 0.19 eV lower).", "The highest power factor is sought among the dopings of 10¹⁷ to 10²¹ per cm³ that give the coefficient the carriers' own sign, and leave the Fermi level within 0.5 eV of the gap. At 600 and 900 K it is still rising at one of those limits. At 300 K its coefficient is under 100 μV/K in size, so the carriers' own conduction of heat would leave a poor thermoelectric.", "The remaining notes are on the crystal's structure and ground state.", "Learned potentials relaxed some other structures of this formula and put them higher, and DFT didn't calculate them, so one may still be lower."]}, "run_times": {"this_property": ["r²SCAN+SOC single point with band energies, 4 runs (4 atoms, 108 k-points): from 8 s (bands at 10 k-points) to 23 s (bands at 84 k-points) on 4 vCPUs (Intel Xeon), summing to 57 s.", "r²SCAN+SOC single point with band energies (4 atoms, 108 k-points, bands at 156 k-points): 11 s on 16 vCPUs (Intel Xeon).", "Gaussian-process model of a hybrid's correction to the bands, 3 runs: 1 to 2 s each on 4 vCPUs (AMD EPYC), summing to 4 s.", "HSE06+SOC single point with band energies, 2 runs (4 atoms, 64 k-points, light settings): 30 s (bands at 20 k-points) and 49 s (bands at 28 k-points) on 16 vCPUs (Intel Xeon).", "BoltzTraP2, band interpolation and Boltzmann transport (4 atoms, 4 bands, 259 irreducible k-points): 6 s on 4 vCPUs (AMD EPYC).", "BoltzTraP2, band interpolation and search for valleys (4 atoms, 4 bands, 259 irreducible k-points): 6 s on 4 vCPUs (AMD EPYC).", "Together these used 29 vCPU-minutes."]}}